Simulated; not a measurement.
{"material": "amorphous Sc₀.₅Tb₀.₅O₁.₀₉N₀.₂₇ on InP", "family": "amorphous insulators on silicon, germanium and other cubic channels", "design": {"channel": "InP", "host": "Tb", "guest": "Sc", "share": 0.5, "nitrogen": 0.2}, "what": "one cell of amorphous Sc₀.₅Tb₀.₅O₁.₀₉N₀.₂₇", "formula": "Sc22Tb22N12O48", "method": "Quenched from the melt with the learned potential PET-MAD, which also gave the vibrations, and relaxed with its cell in r²SCAN (our DFT code). The gap with vibrations is from one snapshot, so its difference from the gap at rest is noisy. A gap is at Γ. It passes over one filled level for every 20 anions, and up to as many empty ones that are spread over fewer than ten atoms. The optical permittivity is from r²SCAN in VASP.", "check_against_measurements": {"summary": "This method failed its check, against internal photoemission from one group on 12 channels and photoemission from seven groups on silicon. Between channels, a change in the insulator's conduction edge over the channel's valence edge was 0.68 eV off (root mean square), where 0.5 was allowed and predicting no change gives 0.70. A change of insulator was 0.69 eV off for electrons, against 0.64, and 0.87 for holes, against 0.92. Without silica, both were about twice as far off as predicting no change. Against internal photoemission, the conduction edges of insulators other than silica lay 0.5 eV too low on silicon, on average, and 0.5 eV too high on germanium. Barriers for holes were 0.7 eV too high on average, and Al₂O₃'s and HfO₂'s on silicon 0.9 to 2.3 eV too high. Nine of the alloy channels weren't compared, SiGe among them. The channel's gap, which the barrier for electrons subtracts, is unchecked, as are the density, the permittivity and the bonds.", "properties": {}}, "known_limit": "Where our DFT code holds a lanthanide's 4f shell in the core, it uses pslibrary's PAW files with an added f projector. That projector was set by agreement with VASP, so a repeat in VASP isn't wholly independent.", "caveats": ["The learned potential treated Tb as Y. DFT has Tb with its 4f shell in the core, so the edges leave out any 4f levels.", "By our own rule, a cell is partly crystallised if its cations' strongest Bragg peak is over half a perfect crystal's. Glassy ones have 0.15 to 0.4 of it, and some lie between.", "The hybrid's gaps of these glasses can miss those of real films by about 2 eV either way. Silica's is 9.9 eV against a measured 8.9 (Afanas'ev and Stesmans, 2000)."], "quench_ps": 13.8, "partly_crystallised": false, "density_g_cm3": 5.956, "optical_permittivity_zz": 4.44, "gap_ev": {"r2scan": 2.894, "hse06": 3.682, "dielectric_dependent_pbe0": 4.224, "dielectric_dependent_pbe0_with_vibrations": 3.995}, "cations": {"Sc": {"anions_around": 5.364, "median_bond_angstrom": 2.1}, "Tb": {"anions_around": 6.182, "median_bond_angstrom": 2.322}}, "largest_force_left_ev_angstrom": 0.025, "structure_from_learned_potential": {"lattice_angstrom": [[11.426, 0.0, 0.0], [0.0, 11.426, 0.0], [0.0, 0.0, 11.426]], "sites_fractional": [["O", 0.5037, 0.7789, 0.2273], ["Sc", 0.0627, 0.1686, 0.0911], ["Sc", 0.4812, 0.187, 0.5129], ["Sc", 0.8438, 0.2933, 0.8924], ["O", 0.7424, 0.3396, 0.7442], ["O", 0.828, 0.779, 0.5367], ["Tb", 0.665, 0.602, 0.3672], ["Sc", 0.6978, 0.1484, 0.3868], ["Sc", 0.8254, 0.5069, 0.7494], ["Tb", 0.1362, 0.5524, 0.7764], ["O", 0.9162, 0.1264, 0.9799], ["N", 0.4099, 0.9425, 0.8496], ["Sc", 0.5757, 0.3875, 0.8688], ["Tb", 0.1904, 0.5675, 0.345], ["O", 0.6858, 0.003, 0.0017], ["O", 0.8456, 0.5416, 0.3473], ["O", 0.765, 0.7628, 0.2719], ["O", 0.5921, 0.8048, 0.7386], ["Sc", 0.7211, 0.4366, 0.0828], ["O", 0.3818, 0.1324, 0.6559], ["Tb", 0.5292, 0.0907, 0.9365], ["Sc", 0.0116, 0.0871, 0.8221], ["O", 0.3261, 0.2692, 0.1998], ["O", 0.1562, 0.5357, 0.9683], ["N", 0.3065, 0.6441, 0.7299], ["Tb", 0.9785, 0.0937, 0.3767], ["O", 0.5565, 0.0304, 0.4766], ["Tb", 0.9394, 0.3836, 0.2868], ["O", 0.6577, 0.2389, 0.537], ["Sc", 0.6954, 0.7081, 0.6314], ["N", 0.7446, 0.546, 0.5865], ["O", 0.8891, 0.9772, 0.7629], ["Tb", 0.4916, 0.9549, 0.6635], ["N", 0.342, 0.8881, 0.5609], ["Tb", 0.4536, 0.4007, 0.2921], ["N", 0.8499, 0.5657, 0.0892], ["O", 0.4681, 0.0021, 0.1037], ["Sc", 0.3694, 0.8555, 0.1412], ["O", 0.9466, 0.2222, 0.7386], ["Tb", 0.3651, 0.5051, 0.589], ["N", 0.662, 0.2647, 0.9904], ["Tb", 0.4318, 0.7394, 0.8542], ["Tb", 0.94, 0.6062, 0.5125], ["O", 0.5973, 0.5074, 0.2041], ["Tb", 0.4031, 0.7983, 0.4013], ["O", 0.0118, 0.0024, 0.2008], ["Sc", 0.1225, 0.8547, 0.3014], ["O", 0.0597, 0.4292, 0.4385], ["O", 0.255, 0.7359, 0.2595], ["Sc", 0.2705, 0.0409, 0.8519], ["O", 0.5912, 0.753, 0.4781], ["N", 0.8241, 0.0448, 0.4947], ["Tb", 0.9684, 0.891, 0.6], ["N", 0.0815, 0.9442, 0.4518], ["O", 0.0376, 0.6995, 0.3667], ["O", 0.0648, 0.5154, 0.1983], ["O", 0.825, 0.2246, 0.2986], ["O", 0.6977, 0.0163, 0.2571], ["O", 0.298, 0.6565, 0.4815], ["Sc", 0.0617, 0.3397, 0.6093], ["O", 0.062, 0.722, 0.6431], ["O", 0.6009, 0.722, 0.9964], ["O", 0.0592, 0.7635, 0.133], ["O", 0.9812, 0.4907, 0.6597], ["O", 0.8259, 0.8241, 0.0085], ["Sc", 0.0035, 0.46, 0.0335], ["Tb", 0.7759, 0.1437, 0.6595], ["Sc", 0.3468, 0.2835, 0.7449], ["Tb", 0.7326, 0.8981, 0.8456], ["N", 0.3427, 0.7247, 0.0257], ["O", 0.3531, 0.2005, 0.904], ["Sc", 0.9184, 0.6627, 0.223], ["Tb", 0.9912, 0.9073, 0.0423], ["O", 0.9392, 0.4379, 0.8732], ["Sc", 0.4736, 0.6028, 0.0867], ["O", 0.7083, 0.4964, 0.9101], ["Sc", 0.2044, 0.6483, 0.0975], ["O", 0.8002, 0.6894, 0.7877], ["O", 0.1426, 0.0245, 0.722], ["O", 0.1142, 0.305, 0.0126], ["Sc", 0.6348, 0.4031, 0.5924], ["Tb", 0.7189, 0.8919, 0.4158], ["O", 0.3028, 0.4194, 0.4132], ["Sc", 0.7662, 0.6594, 0.9619], ["N", 0.2141, 0.3906, 0.6843], ["Tb", 0.2947, 0.375, 0.0357], ["O", 0.6411, 0.0554, 0.7641], ["O", 0.3251, 0.5202, 0.1795], ["O", 0.0719, 0.2357, 0.2581], ["O", 0.3265, 0.1671, 0.4234], ["Tb", 0.6556, 0.8627, 0.1337], ["O", 0.5357, 0.4772, 0.4553], ["O", 0.8759, 0.3291, 0.0909], ["O", 0.1279, 0.0336, 0.9672], ["Sc", 0.2355, 0.7566, 0.6146], ["Tb", 0.7668, 0.1483, 0.1106], ["Sc", 0.2005, 0.2823, 0.3725], ["N", 0.4555, 0.47, 0.9691], ["N", 0.4868, 0.3785, 0.6941], ["O", 0.5404, 0.2295, 0.3324], ["Tb", 0.4102, 0.1075, 0.2535], ["O", 0.2992, 0.9498, 0.2833], ["O", 0.0973, 0.201, 0.498], ["Tb", 0.2268, 0.0438, 0.5407]]}, "structure_after_r2scan": {"lattice_angstrom": [[11.374, 0.098, 0.042], [0.098, 11.531, -0.239], [0.042, -0.239, 11.531]], "sites_fractional": [["O", 0.5357, 0.7632, 0.2405], ["Sc", 0.0321, 0.1979, 0.0741], ["Sc", 0.481, 0.1978, 0.5433], ["Sc", 0.8316, 0.2957, 0.8834], ["O", 0.726, 0.3619, 0.7491], ["O", 0.8303, 0.7852, 0.5415], ["Tb", 0.664, 0.6161, 0.3399], ["Sc", 0.7034, 0.1579, 0.3962], ["Sc", 0.8287, 0.5106, 0.7399], ["Tb", 0.145, 0.5646, 0.7773], ["O", 0.9005, 0.1484, 0.9552], ["N", 0.3981, 0.9367, 0.8484], ["Sc", 0.5783, 0.3827, 0.8635], ["Tb", 0.1945, 0.5518, 0.3427], ["O", 0.6919, 0.0132, 0.0089], ["O", 0.8497, 0.5564, 0.3461], ["O", 0.7834, 0.7828, 0.2756], ["O", 0.5933, 0.8083, 0.7307], ["Sc", 0.7246, 0.4434, 0.0814], ["O", 0.3676, 0.1301, 0.6754], ["Tb", 0.5129, 0.0702, 0.9458], ["Sc", 0.0005, 0.0905, 0.8121], ["O", 0.3517, 0.2324, 0.2128], ["O", 0.107, 0.5868, 0.9618], ["N", 0.3196, 0.6443, 0.7284], ["Tb", 0.9802, 0.1003, 0.3642], ["O", 0.5663, 0.0376, 0.4992], ["Tb", 0.943, 0.3895, 0.2916], ["O", 0.6684, 0.2446, 0.547], ["Sc", 0.6982, 0.7084, 0.6242], ["N", 0.7539, 0.5453, 0.5815], ["O", 0.8813, 0.9805, 0.7511], ["Tb", 0.4894, 0.9548, 0.6636], ["N", 0.3407, 0.8822, 0.5583], ["Tb", 0.4643, 0.3888, 0.2966], ["N", 0.8378, 0.5813, 0.1024], ["O", 0.4774, 0.9713, 0.1097], ["Sc", 0.3962, 0.821, 0.1535], ["O", 0.9361, 0.228, 0.73], ["Tb", 0.3635, 0.4956, 0.5863], ["N", 0.6744, 0.2836, 0.9845], ["Tb", 0.4445, 0.7472, 0.8556], ["Tb", 0.9481, 0.6088, 0.5174], ["O", 0.5904, 0.4918, 0.1944], ["Tb", 0.4126, 0.7763, 0.4097], ["O", 0.9477, 0.0546, 0.1657], ["Sc", 0.1484, 0.8312, 0.3157], ["O", 0.055, 0.4444, 0.4458], ["O", 0.276, 0.708, 0.2576], ["Sc", 0.2615, 0.042, 0.8334], ["O", 0.5987, 0.7535, 0.4777], ["N", 0.8324, 0.0488, 0.4912], ["Tb", 0.976, 0.8998, 0.5898], ["N", 0.083, 0.9525, 0.4322], ["O", 0.0525, 0.6961, 0.3753], ["O", 0.0645, 0.5265, 0.1936], ["O", 0.8251, 0.2378, 0.3086], ["O", 0.6688, 0.0292, 0.2673], ["O", 0.2931, 0.6466, 0.4831], ["Sc", 0.069, 0.3447, 0.6018], ["O", 0.068, 0.727, 0.6432], ["O", 0.6191, 0.772, 0.97], ["O", 0.0757, 0.7878, 0.1549], ["O", 0.9893, 0.4943, 0.6725], ["O", 0.8429, 0.8242, 0.002], ["Sc", 0.9931, 0.4769, 0.0334], ["Tb", 0.7696, 0.1347, 0.6619], ["Sc", 0.3464, 0.3005, 0.7721], ["Tb", 0.7321, 0.8953, 0.8491], ["N", 0.3611, 0.6922, 0.0268], ["O", 0.3412, 0.177, 0.9147], ["Sc", 0.9258, 0.6724, 0.231], ["Tb", 0.9996, 0.9153, 0.0458], ["O", 0.873, 0.4614, 0.9034], ["Sc", 0.4593, 0.5409, 0.0515], ["O", 0.6276, 0.5286, 0.9568], ["Sc", 0.207, 0.6395, 0.0963], ["O", 0.7911, 0.681, 0.788], ["O", 0.1276, 0.0161, 0.706], ["O", 0.1061, 0.3266, 0.9953], ["Sc", 0.6371, 0.4105, 0.5821], ["Tb", 0.718, 0.8993, 0.4222], ["O", 0.303, 0.404, 0.409], ["Sc", 0.7633, 0.6611, 0.9607], ["N", 0.2171, 0.392, 0.6856], ["Tb", 0.29, 0.3188, 0.0512], ["O", 0.6312, 0.0535, 0.7749], ["O", 0.3244, 0.4855, 0.1629], ["O", 0.0869, 0.2451, 0.2426], ["O", 0.3419, 0.1533, 0.4342], ["Tb", 0.67, 0.8702, 0.1337], ["O", 0.5374, 0.4917, 0.4498], ["O", 0.8909, 0.3312, 0.1041], ["O", 0.1127, 0.0474, 0.9532], ["Sc", 0.2423, 0.7536, 0.6195], ["Tb", 0.7708, 0.1543, 0.1127], ["Sc", 0.2242, 0.2575, 0.3581], ["N", 0.4095, 0.4098, 0.9291], ["N", 0.4836, 0.3567, 0.6708], ["O", 0.5454, 0.2337, 0.3591], ["Tb", 0.4512, 0.0755, 0.2808], ["O", 0.328, 0.9205, 0.2976], ["O", 0.1039, 0.2065, 0.4831], ["Tb", 0.2281, 0.0427, 0.5376]]}, "run_times": ["r²SCAN and HSE06 on the channel's crystal in our DFT code (8 atoms): 28 s on 16 vCPUs (AMD EPYC).", "melt, quench and vibrations of the glass with PET-MAD, 6 runs (104 atoms): 1,867 to 4,102 s each on 4 vCPUs (AMD EPYC).", "r²SCAN relaxation of the glass in our DFT code, 6 runs (104 atoms): 170 to 653 s each on 16 vCPUs (AMD EPYC, Intel Xeon).", "levels of the glass in our DFT code, once with HSE06 and twice with dielectric-dependent PBE0, 6 runs (104 atoms): 413 to 1,219 s each on 16 vCPUs (Intel Xeon).", "melt and quench of the insulator on the channel with PET-MAD, 10 runs (241 atoms): 643 to 1,554 s each on 16 vCPUs (AMD EPYC, Intel Xeon).", "r²SCAN relaxation of the stack in our DFT code, 10 runs (241 atoms): 414 to 930 s each on 16 vCPUs (Intel Xeon)."]}